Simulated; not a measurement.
{"formula": "Sc3IrO7", "space_group": "C222_1", "property": "band gap", "method": {"name": "HSE06, without phonons or spin–orbit coupling", "program": "dft", "known_error": "In our one test on a magnet of a 4d or 5d metal HSE06's gap was about 2 eV wider than the measured one, and in 44 magnetic insulators of 3d metals it missed by 0.7 eV on average."}, "notes": ["Whether the gap is direct is judged in the zone of the magnetic cell, which is twice as large as the crystal's primitive cell and folds its bands.", "HSE06 with spin–orbit coupling isn't set up here for magnets.", "Spin–orbit coupling, which is left out, may change this gap.", "An atomic sphere holds only a third to three quarters of a 4d or 5d ion's spin.", "The remaining notes are on the crystal's structure and ground state.", "The ground state's band edges weren't searched for again with spin–orbit coupling, so its gap with that may be too wide. The ground state's two gaps alone don't show whether spin–orbit coupling has inverted the bands.", "The magnetic orders were compared without spin–orbit coupling, which is strong on Ir, and can change which is lowest.", "r²SCAN can choose the wrong magnetic order, or give one to a crystal that really has none."], "caution": "Some of these results are doubtful; see the notes after them.", "structure": {"cell": {"a": 7.155, "b": 9.945, "c": 6.954}, "sites": [["Sc", "4a", 0.034, 0, 0], ["Sc", "8c", 0.2325, 0.2648, 0.7546], ["Ir", "4a", 0.5014, 0, 0], ["O", "4b", 0, 0.1316, 0.25], ["O", "4b", 0, 0.5849, 0.25], ["O", "4b", 0, 0.8605, 0.25], ["O", "8c", 0.1943, 0.3695, 0.0352], ["O", "8c", 0.2104, 0.3756, 0.4725]], "relaxed_in": "r²SCAN", "starting_structure": "a calculated one from the Alexandria database"}, "values": {"band_gap_eV": 1.61, "gap_type": "direct", "least_direct_gap_eV": 1.61, "band_gap_with_spin_orbit_eV": null, "sizes_of_the_largest_moments_within_atomic_spheres_μB": {"Ir": 0.91, "O": 0.15}}, "ground_state": {"method": "r²SCAN", "program": "dft", "energy_above_hull_meV_per_atom": 62, "band_gap_eV": 0.43, "band_gap_with_spin_orbit_eV": 0.34, "magnetic_order": "antiferromagnetic"}, "notes_on_the_results": {"notes": ["HSE06 can hold up moments and open a false gap in a compound of a 4d or 5d metal that is really a metal, as many ruthenates and molybdates are.", "The remaining notes are on the crystal's structure and ground state.", "By the formula's charges, its Ir has four 5d electrons, and in an octahedron spin–orbit coupling usually leaves such an ion with no moment (J = 0). So the real crystal may well have no moments on Ir, and no order of them. In our tests K₂OsBr₆ and Ba₂YIrO₆ kept their moments even with the coupling, though both are really non-magnetic (Warzanowski et al., doi:10.1103/PhysRevB.108.125120, 2023; and Hammerath et al., arXiv:1707.06027, 2017)."]}, "run_times": {"this_property": ["HSE06 single point with band energies (44 atoms, 3×3×3 k-mesh, bands at 8 k-points, spin-polarised): 2.2 min on 32 vCPUs (AMD EPYC)."]}}